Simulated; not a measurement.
{"formula": "Cs2RbAgF6", "space_group": "Fm-3m", "property": "altermagnetism and spin splitting", "method": {"name": "r²SCAN", "program": "dft", "known_error": "Its classing of a given order agreed with a second analysis for all 137 antiferromagnets in our tests, so it is as sure as the calculated order and structure."}, "notes": ["In the calculated order, spins are opposed in half of the Ag–Ag pairs at 6.65 Å and in all at 9.41 Å. The real crystal's pattern can be another.", "The remaining notes are on the crystal's structure and ground state.", "r²SCAN can choose the wrong magnetic order, or give one to a crystal that really has none."], "caution": "The crystal's structure or ground state is in some doubt; see the notes after the results.", "structure": {"cell": {"a": 9.407}, "sites": [["Cs", "8c", 0.25, 0.25, 0.25], ["Rb", "4a", 0, 0, 0], ["Ag", "4b", 0.5, 0.5, 0.5], ["F", "24e", 0.2795, 0, 0]], "relaxed_in": "r²SCAN", "starting_structure": "a calculated one from the Alexandria database"}, "values": {"is_altermagnet": false, "largest_spin_moment_within_a_sphere_μB": 0.96}, "ground_state": {"method": "r²SCAN", "program": "dft", "energy_above_hull_meV_per_atom": 0, "magnetic_order": "antiferromagnetic"}, "notes_on_the_results": {"notes": ["It isn't an altermagnet, since a translation takes one spin's atoms to the other's, which makes the two spins' bands the same at every k-point. None of the orders that were searched is one.", "The remaining notes are on the crystal's structure and ground state.", "Without a U, the gap in r²SCAN of a compound with moments on an open d shell can be several times too narrow."]}}